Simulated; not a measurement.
{"formula": "Nb5Si3", "space_group": "I4/mcm", "property": "relaxed structure and ground state", "method": {"name": "RPBE", "program": "dft", "in_general": "The crystal is relaxed with density functional theory in a plane-wave PAW code, using RPBE, a GGA functional, with spin. DFT starts from a learned potential's guess (PET-MAD or PET-OMat) where that lies near the starting structure, and from the starting structure too where the guess goes far. A few collinear magnetic orders are tried wherever a moment survives, and the relaxation keeps the starting symmetry unless such an order lowers it. All this is at 0 K, for perfectly ordered crystals, without zero-point energy, spin–orbit coupling, a Hubbard U or long-range dispersion forces."}, "values": {"volume_Å3_per_atom": 16.47, "density_g_per_cm3": 6.92, "formation_energy_eV_per_atom": -0.673, "band_gap_eV": 0.0, "magnetic_order": "none"}, "structure": {"cell": {"a": 6.632, "c": 11.982}, "sites": [["Nb", "4c", 0, 0, 0], ["Nb", "16l", 0.1662, 0.6662, 0.149], ["Si", "4a", 0, 0, 0.25], ["Si", "8h", 0.3708, 0.8708, 0]], "relaxed_in": "RPBE", "starting_structure": "a measured one from the Crystallography Open Database", "before_relaxation": {"space_group": "I4/mcm", "cell": {"a": 6.57, "c": 11.884}, "sites": [["Nb", "4c", 0, 0, 0], ["Nb", "16l", 0.166, 0.666, 0.15], ["Si", "4a", 0, 0, 0.25], ["Si", "8h", 0.375, 0.875, 0]]}}, "measured": ["Measured at an unlisted temperature: a = 6.570 Å and c = 11.884 Å (Monatshefte für Chemie 86, 859, 1955; COD 1528784). The relaxed volume is 2.7% larger. In the measured cell, the relaxed fractional coordinates put every atom within 0.04 Å of its measured place. One Si atom's nearest Si in the measured crystal lies at 2.32 Å, and in the relaxed one those two lie 2.42 Å apart. Either the calculation or the measurement may be at fault, since published coordinates are often much less sure than the cell."], "notes_on_the_results": {"notes": ["Relaxed Nb₅Si₃: space group I4/mcm, 16 atoms in the primitive cell, 16.47 Å³ per atom, 6.92 g/cm³", "Neighbours: Nb1 has 6 Si (4 at 2.60 and 2 at 3.00 Å) and 8 Nb at 3.05 Å. Nb2 has 5 Si (1 at 2.62, 2 at 2.66 and 2 at 2.75 Å) and 11 Nb at 2.89 to 3.57 Å. Si1 has 10 Nb (8 at 2.75 and 2 at 3.00 Å). Si2 has 1 Si at 2.42 Å and 8 Nb (2 at 2.60, 2 at 2.62 and 4 at 2.66 Å).", "Formation energy: −0.673 eV per atom, from bcc Nb (space group Im-3m) and Si (space group Fd-3m).", "Magnetism: no moments. No lower state came from starting with parallel spins.", "Band gap (RPBE): none, so it is a metal. The density of states at the Fermi level, averaged over about 0.1 eV, is 0.41 per eV per atom."]}, "run_times": {"this_calculation": ["RPBE single point, 5 runs (16 atoms): from 17 s (147 k-points, light settings) to 41 s (432 k-points) on 4 vCPUs (Intel Xeon), summing to 2.5 min.", "RPBE relaxation (16 atoms, 144 k-points, 6 steps): 47 s on 4 vCPUs (Intel Xeon).", "RPBE single point with band energies (16 atoms, 200 k-points, bands at 90 k-points): 6 s on 16 vCPUs (AMD EPYC).", "Together these used 15 vCPU-minutes."]}}